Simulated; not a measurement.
{"what": "Modifying a surface, as before an etch: added HCl, on bare monoclinic ZrO₂(-111)", "coverage": "1 HCl molecule in the cell, which is 0.8 per nm², or 1/3 for each (1×1) cell of the unreconstructed face", "series": "The coverage changes, through 1, 2, 4, 7, 9 and 14 in the cell.", "method": "Plane-wave PAW DFT in our DFT code, with a smooth cutoff centred on 570 eV, a Γ-centred 2×2 mesh, a dipole correction, and Gaussian smearing of 0.02 eV, extrapolated to zero. Slabs and gases were relaxed in r²SCAN+rVV10. RPBE, rev-vdW-DF2 and HSE06 are single points on the r²SCAN+rVV10 structures and lattice, and of those only rev-vdW-DF2 has dispersion. The cell keeps the untreated lattice, so a modified layer can be strained. Energies have no zero-point, thermal or spin–orbit terms, and none is a barrier. Each slab's energy had a search for lower electronic states, spin-polarised ones included (a lighter one in HSE06). Each gas is the lowest of a few shapes, in each functional's own lowest spin, which needn't be the measured ground state.", "starting_surface": "Zr₃₆O₇₂, over 133.1 Å². The slab was cut from the bulk crystal, with 3 trilayers, of which the lowest is held. Its back is bare and relaxed.", "search": "Basin hopping with short anneals, on the learned potentials PET-MAD-XS and PET-MAD-S (1.6), which have no spin, tried 4,851 structures, with the added atoms on the surface, in its bonds and beneath it. The lowest structures on like materials and with other added elements were also tried here, first on a learned potential. The surface's own atoms could move, but none was added or lost. A structure didn't count if a molecule had come off (but for a hydride that hydrogen bonds hold), if two like added atoms had bonded, if one lay among the held atoms, or if it stood over 6 Å above the starting top. DFT calculated 15 of them and relaxed 8, with PET-MAD-S choosing the optimiser's steps. The lowest in this cell needn't be the real surface's form, nor one that it can reach.", "known_errors": "This surface's values haven't been checked against measurements. On elemental metals, r²SCAN+rVV10 overbound 14 measured adatoms by a mean 12% of their bonds (0.41 eV), and RPBE erred by 5%. Against nine measured enthalpies of reactions among main-group gases, the bare electronic energies were off by a mean 2% (0.16 eV) in r²SCAN+rVV10, 8% in RPBE, 5% in rev-vdW-DF2 and 2% in HSE06. Against four of tungsten's fluorides, which also lack spin–orbit coupling, r²SCAN+rVV10 overbound by a mean 7% (0.9 eV). Removal energies haven't been checked against measurements, and aren't etch rates. They can jump by several eV between coverages, with how well the hole heals. Of about 1,600 whose remaining atoms another calculation also reached, a fifth were over 10% lower with the rest in its lowest known form. RPBE's removal energies can be far below the others'. In one test each on Si, TiN and HfO₂, relaxing the slabs in RPBE at its own volume raised them by 1, 5 and 19% (up to 0.65 eV), which closed under a fifth of that difference. A second search, twice as hard and from another seed, ended over 0.05 eV a cell above or below the first in 3 of 78 plain overlayers, and in 33 of 76 rebuilt layers. Those 33 differed by a median 3% of the mean reaction energy (0.04 eV), and four by over 10%. On the same structures and one k-point, VASP differed from our DFT code by a mean 0.7% in both 173 reaction energies (0.01 eV) and 100 removal energies (0.03 eV).", "lowest_structure_in_r²SCAN+rVV10": "The added atoms lie on the surface, and break none of its back bonds. Still whole: 0 of the 1 HCl.", "reaction_energies_eV (negative is downhill)": [{"reaction": "HCl(g) → HCl(surface, split or whole)", "mean_from_the_starting_surface": {"r²SCAN+rVV10": -2.16, "RPBE": -1.17, "rev-vdW-DF2": -1.88, "HSE06": -1.78}, "methods_on_its_sign": "they agree"}], "the_modified_layer": {"about": "All in r²SCAN+rVV10, as means over each group. For the surface's own atoms, two numbers are the values before and after the modification. Bonds are judged by distance. A back bond joins two of the starting surface's atoms, other than H and terminal groups, and counts as broken once it's 25% longer or another atom has gone into it. ICOHP (more negative for a stronger covalent bond, and not a bond energy) and the bond order ICOBI come from our DFT code's own, still provisional projection, and compare only between bonds of the same elements. Bader's charges are left out where their basins are in doubt. Löwdin's depend on the projection, and show only trends.", "added_atoms": [{"atoms": "1 Cl, bonded to 1 Zr", "height_over_those_Å": 2.25, "Bader_charge_e": -0.73, "Löwdin_charge_e": -0.44, "Cl–Zr": {"length_Å": 2.58, "ICOHP_eV": -3.35, "ICOBI": 0.54}}, {"atoms": "1 H, bonded to 1 O", "height_over_those_Å": 0.72, "Bader_charge_e": 0.6, "Löwdin_charge_e": 0.41, "H–O": {"length_Å": 0.965, "ICOHP_eV": -9.26, "ICOBI": 0.78}}], "lowest_and_highest_added_atom_over_the_starting_top_Å": [0.8, 0.93], "mean_distance_to_the_nearest_like_added_atom_Å": {"Cl": 11.97, "H": 11.97}, "the_surface's_atoms": [{"atoms": "1 O, bonded to 1 H of the added atoms", "rise_Å": 0.09, "Bader_charge_e": [-1.22, -1.29], "change_of_Löwdin_charge_e": -0.08, "back_bonds_an_atom": {"before": 2.0, "kept": 2.0}, "kept_back_bonds": {"to": "Zr", "length_Å": [1.979, 2.179], "ICOHP_eV": [-6.47, -3.9], "ICOBI": [0.952, 0.502]}}, {"atoms": "1 Zr, bonded to 1 Cl of the added atoms", "rise_Å": 0.11, "Bader_charge_e": [2.65, 2.65], "change_of_Löwdin_charge_e": -0.05, "back_bonds_an_atom": {"before": 6.0, "kept": 6.0}, "kept_back_bonds": {"to": "O", "length_Å": [2.115, 2.168], "ICOHP_eV": [-4.45, -3.94], "ICOBI": [0.597, 0.521]}}], "broken_back_bonds_in_the_cell": 0}, "levels_eV": {"about": "The edges are the highest filled and lowest empty levels on the mesh, from the vacuum over the top face. The whole slab's are often states of its untreated back. They are a thin slab's, which may be surface states, and aren't the bulk's ionisation energy or electron affinity.", "edges": {"r²SCAN+rVV10": {"before": {"whole_slab": [-6.85, -2.73]}, "after": {"whole_slab": [-6.96, -2.85]}}, "HSE06": {"before": {"whole_slab": [-7.54, -2.34]}, "after": {"whole_slab": [-7.65, -2.46]}}}, "rise_of_the_vacuum_level_over_the_held_atoms'_potential": {"r²SCAN+rVV10": 0.11, "RPBE": 0.13, "rev-vdW-DF2": 0.1, "HSE06": 0.11}}, "other_structures": {"others_that_r²SCAN+rVV10_relaxed_to_within_0.01_to_0.2_eV_a_cell": 5, "some_with_other_sites_or_bonds (which needn't be the next lowest)": [{"r²SCAN+rVV10_energy_above_this_one_eV_a_cell": 0.48, "added_atoms": "1 Cl bonded to 1 Zr; 1 H bonded to 1 O. Broken bonds of the surface's own: 1."}]}, "structure": {"about": "Relaxed in r²SCAN+rVV10, in Cartesian Å, and without its 63 deepest atoms.", "cell": [[11.97, 0.0, 0.0], [-4.981, 11.115, 0.0], [0.0, 0.0, 28.0]], "added": ["Cl 2.38 7.04 11.74", "H 0.97 9.37 11.61"], "others": ["O 1.03 10.01 10.89", "O 6.70 6.38 10.82", "O 0.34 2.70 10.80", "O -2.33 5.47 10.34", "O 3.32 1.74 10.34", "O 4.03 9.21 10.29", "O -1.70 9.13 10.27", "O 9.57 1.67 10.25", "O 4.09 5.29 10.10", "Zr 5.14 7.25 9.97", "O 5.80 1.49 9.94", "O 6.48 8.98 9.94", "Zr -1.19 3.60 9.89", "O 0.12 5.30 9.88", "Zr -0.58 11.01 9.83", "Zr 4.55 3.31 9.64", "O 6.58 3.86 9.63", "Zr 5.22 10.75 9.63", "Zr -1.12 7.03 9.59", "O 0.25 0.20 9.59", "Zr 2.07 5.82 9.49", "Zr 7.76 5.56 9.37", "Zr 1.43 1.90 9.37", "Zr -3.61 9.48 9.37", "Zr 7.70 2.06 9.37", "O 0.82 7.67 9.27", "Zr 2.22 9.18 9.26", "O 2.45 3.79 8.89", "O -3.16 7.49 8.86", "O 8.12 0.05 8.84", "O 3.29 7.36 8.66", "O 8.93 3.65 8.64", "O -2.35 11.06 8.64", "O 6.09 6.56 8.33", "O 0.48 10.31 8.33", "O -0.24 2.86 8.29", "O 4.56 2.93 7.67", "O 5.24 10.36 7.65", "O -1.15 6.58 7.63", "O 1.66 5.69 7.29", "O -4.00 9.41 7.29", "O 7.30 1.99 7.29", "O 2.46 9.29 7.08", "O 1.78 1.90 7.08", "O 8.09 5.61 7.07"]}, "run_times": ["r²SCAN+rVV10 relaxation of the starting surface in our DFT code, with other functionals' single points (108 atoms): 527 s on 16 vCPUs (AMD EPYC).", "r²SCAN+rVV10 relaxations of a gas in our DFT code, with other functionals' single points (2 atoms): 291 s on 8 vCPUs (AMD EPYC).", "relaxations with the treatment undone, on the learned potential PET-MAD-S (1.6): 33 s on 16 vCPUs (AMD EPYC 9755).", "HSE06 single points in our DFT code, from r²SCAN+rVV10's states, 2 runs (108 to 110 atoms): 49 to 51 s each on one H200.", "basin hopping on the learned potentials PET-MAD-XS and PET-MAD-S (1.6), 2 runs (110 atoms): 1,025 to 1,430 s each on 16 vCPUs (AMD EPYC, Intel Xeon).", "r²SCAN+rVV10 relaxations of a coverage's candidates in our DFT code, with other functionals' single points (110 atoms): 2,584 s on 16 vCPUs (AMD EPYC).", "relaxations with a learned potential, and not DFT, 2 runs (110 atoms): 1 to 2 s each on one shared H100.", "a look for atoms to remove, on the learned potential PET-MAD-S (1.6): 2 s on 16 vCPUs (Intel Xeon)."]}